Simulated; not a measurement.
{"formula": "PdPt6Sb2", "space_group": "Immm", "property": "Bader charges", "method": {"name": "r²SCAN, with Bader's analysis of the density", "program": "our DFT code", "known_error": "In our tests on over 100 crystals, our DFT code's and VASP's mean charges of an element differed by 0.01 e in the median, and by about 0.3 e at most, in perchlorates, where our DFT code's match a calculation with all the electrons."}, "notes": ["Sites are numbered by element in the order of the structure's list, and are given only where an element's atoms differ by 0.05 e or more.", "A Bader charge is not an oxidation state: in a salt it's usually smaller, and in an alloy it also counts how the atoms share the space.", "Our own script averages the atoms' charges, and gives any maximum of the density on a bond between two like atoms of a non-metal or metalloid to those atoms.", "Electrons between the atoms, as in an electride, count as an atom's unless the density has a maximum there.", "The values leave out spin–orbit coupling."], "values": {"mean_charges_e": {"Pd": 0.08, "Pt": -0.35, "Sb": 1.0}, "charges_of_unlike_sites_e": {"Pt1": -0.39, "Pt2": -0.33}, "mean_basin_volumes_Å3": {"Pd": 15.5, "Pt": 18.0, "Sb": 16.6}}, "structure": {"cell": {"a": 4.106, "b": 5.716, "c": 13.359}, "sites": [["Pd", "2a", 0, 0, 0], ["Pt", "4i", 0, 0, 0.2104], ["Pt", "8l", 0, 0.2595, 0.3988], ["Sb", "4j", 0.5, 0, 0.3435]], "relaxed_in": "r²SCAN", "starting_structure": "a calculated one from the Alexandria database"}, "ground_state": {"method": "r²SCAN", "program": "our DFT code", "energy_above_hull_meV_per_atom": 115, "magnetic_order": "none"}, "run_times": {"this_property": ["Our DFT code, r²SCAN single point with Bader charges (9 atoms, 560 k-points): 56 s on 4 vCPUs (Intel Xeon)."]}}